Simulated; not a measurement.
{"formula": "Ca2Si5N8", "space_group": "Cc", "property": "vacancy", "of": {"defect": "N vacancy", "site": ["N", "4a", 0.4861, 0.1395, 0.9275], "charge": 0}, "method": {"name": "r²SCAN supercell, relaxed in a fixed cell", "program": "dft", "known_error": "In 25 pure metals the vacancy's energy was 0.3 eV from the measured one on average and up to 1.1 eV off, and five vacancies other than O's in compounds with a gap were 0.2 to 1.1 eV too low; no alloy or metallic compound was checked, and of magnetic compounds only two oxides, whose O vacancies were 0.3 and 0.9 eV too high."}, "notes": ["It is in a supercell of 90 atoms that repeats every 10.0 Å.", "In the compound the chemical potential of N is at most its element's, and wherever it is lower, the vacancy costs less by as much.", "Only the neutral defect was calculated, though in a crystal with a gap a charged one may cost less.", "An element's sites are numbered in the order in which the structure lists them.", "The remaining notes are on the crystal's structure and ground state.", "The gap in r²SCAN is typically 20 to 30% too narrow, by our tests."], "structure": {"cell": {"a": 14.338, "b": 5.599, "c": 9.679, "beta": 111.99}, "sites": [["Ca", "4a", 0, 0.2361, 0], ["Ca", "4a", 0.1093, 0.2464, 0.6957], ["Si", "4a", 0.0571, 0.1941, 0.3511], ["Si", "4a", 0.2538, 0.0034, 0.061], ["Si", "4a", 0.2552, 0.2904, 0.3159], ["Si", "4a", 0.3549, 0.4977, 0.124], ["Si", "4a", 0.3618, 0.208, 0.866], ["N", "4a", 0.1283, 0.0098, 0.4944], ["N", "4a", 0.1306, 0.3437, 0.271], ["N", "4a", 0.2949, 0.258, 0.1677], ["N", "4a", 0.295, 0.017, 0.4138], ["N", "4a", 0.3027, 0.2476, 0.6737], ["N", "4a", 0.3331, 0.4859, 0.9329], ["N", "4a", 0.4803, 0.4968, 0.7155], ["N", "4a", 0.4861, 0.1395, 0.9275]], "relaxed_in": "r²SCAN", "starting_structure": "a calculated one from the Materials Project"}, "values": {"formation_energy_with_its_atom_put_in_its_element_eV": 4.72, "the_same_with_no_atom_moved_eV": 5.22, "element_as": "N₂ molecules", "change_of_net_moment_muB": 1.0}, "ground_state": {"method": "r²SCAN", "program": "dft", "energy_above_hull_meV_per_atom": 0, "magnetic_order": "none"}, "notes_on_the_results": {"notes": ["Of the sites that DFT relaxed, the cheapest is N8.", "Relaxing moves the nearest atoms: 2 Si by 0.06 Å inwards on average.", "The crystal's gap in r²SCAN is 3.80 eV, and the vacancy leaves 1.0 electrons in it, about 0.3 eV above the valence band, and 1.0 electrons in it, about 2.1 eV above the valence band, and 1.0 empty states in it, about 3.3 eV above the valence band.", "A learned potential (PET-OMat) gave DFT its first guesses, and found no other low minimum by pushing the atoms around this vacancy. From the undistorted crystal, DFT reached the same energy. Also relaxed: N2, 0.04 eV higher (its largest move is Ca's 0.22 Å and its highest filled level lies about 2.0 eV above the valence band); N1, 0.15 eV higher (its largest move is Si's 0.32 Å, its shortest new contact is Ca–Si at 3.26 Å and its highest filled level lies about 2.7 eV above the valence band); N7, 0.33 eV higher (its largest move is N's 0.22 Å and its highest filled level lies about 2.5 eV above the valence band). Further sites were relaxed only with that potential, which puts N4, N3 and N6 higher, though it can misrank them, but can't rule out N5."]}, "run_times": {"this_property": ["The learned potential PET-OMat, relaxations of a supercell with a vacancy (89 atoms, 8 defect positions): 90 s on 16 vCPUs (AMD EPYC).", "r²SCAN relaxation in a fixed cell, 13 runs (8 k-points): from 29 s (90 atoms, 5 steps) to 83 s (89 atoms, spin-polarised, 9 steps) on 16 vCPUs (AMD EPYC), summing to 10 min.", "r²SCAN single point, 19 runs: from 13 s (30 atoms, 54 k-points) to 73 s (89 atoms, 18 k-points, spin-polarised) on 16 vCPUs (AMD EPYC), summing to 13 min.", "r²SCAN single point (30 atoms, 24 k-points): 18 s on 4 vCPUs (AMD EPYC).", "Together these used 6.6 vCPU-hours.", "Its runs, timed or not, include those on the perfect crystal, but not any shared ones behind its element's energy."]}}